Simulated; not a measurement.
{"formula": "Na3Mg2RuO6", "space_group": "C2/m", "property": "relaxed structure and formation energy", "method": {"name": "r²SCAN", "program": "dft", "known_error": "On oxides and halides in our tests, it missed measured formation enthalpies by 0.07 eV per atom and volumes by 1% on average. Its competing phases and elements may have used any of our builds. Put on one zero, their energies agreed within 0.13 meV per atom in nine of ten, but about one magnetic run in fifty ended in another state."}, "notes": ["A learned potential took the relaxation's first steps, and DFT finished it. No distortion of lower symmetry was looked for, except any that an order of spins or orbitals brings, so the crystal may be unstable against one.", "The hull is built from a list of measured and predicted phases of these elements, in the same method. Most of those were relaxed by a learned potential and then loosely by DFT, which in a few left the potential's cell as it was.", "In our tests the cohesive energies of 22 transition metals missed by 0.4 eV per atom on average, and a compound carries its elements' errors in proportion.", "A label such as Na1 counts that element's sites, in the structure's order.", "The formation energy is relative to bcc Na, hcp Mg, hcp Ru and O₂ molecules.", "Our list of phases has no other structure of this formula, so none was compared.", "A non-collinear magnetic order, of which none was calculated, may be lower.", "Its gap is called direct or indirect in the zone of the magnetic cell, which is twice as large as the crystal's primitive cell and folds its bands.", "The calculation leaves out spin–orbit coupling, which is strong on Ru, and can change or remove the moments, and with them the order and any gap.", "r²SCAN can choose the wrong magnetic order, or give one to a crystal that really has none."], "caution": "Some of these results are doubtful; see the notes after them.", "structure": {"cell": {"a": 5.264, "b": 9.114, "c": 5.605, "beta": 108.34}, "sites": [["Na", "2a", 0, 0, 0], ["Na", "4g", 0, 0.3305, 0], ["Mg", "4h", 0, 0.1665, 0.5], ["Ru", "2d", 0, 0.5, 0.5], ["O", "4i", 0.2524, 0, 0.702], ["O", "8j", 0.2256, 0.342, 0.7032]], "relaxed_in": "r²SCAN", "before_relaxation": {"source": "a calculated one, made by putting other elements into a structure from the Materials Project or the Crystallography Open Database and relaxing it with the learned potential PET-OMat", "space_group": "C2/m", "cell": {"a": 5.331, "b": 9.232, "c": 5.686, "beta": 108.43}, "sites": [["Na", "2a", 0, 0, 0], ["Na", "4g", 0, 0.3315, 0], ["Mg", "4h", 0, 0.1666, 0.5], ["Ru", "2d", 0, 0.5, 0.5], ["O", "4i", 0.2526, 0, 0.7001], ["O", "8j", 0.225, 0.3424, 0.702]]}}, "values": {"formation_energy_eV_per_atom": -2.074, "energy_above_hull_meV_per_atom": 0, "cohesive_energy_eV_per_atom": 4.57, "band_gap_eV": 1.56, "gap_is_direct": false, "least_direct_gap_eV": 1.63, "density_g_per_cm3": 4.09, "volume_Å3_per_atom": 10.63, "magnetic_order": "antiferromagnetic", "kind_of_order_is_decided_in_this_method": true, "net_moment_μB_per_formula_unit": 0.0, "dimensions_of_bonding": 3, "is_polar": false, "nearest_neighbours_Å": {"Ru–O": 1.98, "Mg–O": 2.1, "Na–O": 2.33}, "neighbours": {"Na1": "6 O (4 at 2.33 and 2 at 2.44 Å) [NaO₆ octahedron, angles 76 to 104°]", "Na2": "6 O (2 at 2.33, 2 at 2.35 and 2 at 2.41 Å) [NaO₆ octahedron, angles 76 to 101°]", "Mg": "6 O at 2.10 Å [MgO₆ octahedron, angles 81 to 96°]", "Ru": "6 O at 1.98 Å [RuO₆ octahedron, angles 87 to 93°]", "O1": "1 Ru at 1.98 Å, 2 Mg at 2.10 Å and 3 Na (2 at 2.35 and 1 at 2.44 Å)", "O2": "1 Ru at 1.98 Å, 2 Mg at 2.10 Å and 3 Na (2 at 2.33 and 1 at 2.41 Å)"}, "shortest_distances_of_other_pairs_Å": {"Na–Na": 3.01, "Mg–Mg": 3.04, "Mg–Ru": 3.04, "Na–Mg": 3.18, "Na–Ru": 3.18}, "lowest_mixture_of_other_formulas": [{"formula": "Na3RuO4", "space_group": "C2/m", "share_of_atoms": 0.667, "formation_energy_eV_per_atom": -1.598, "structure_is_from": "the Materials Project"}, {"formula": "MgO", "space_group": "Fm-3m", "share_of_atoms": 0.333, "formation_energy_eV_per_atom": -2.973, "structure_is_from": "the Materials Project"}], "energy_above_that_mixture_meV_per_atom": -18}, "notes_on_the_results": {"notes": ["Through its 6 O, each Na shares edges with 6 Na, 4 Mg and 2 Ru, and corners with 4 Mg and 2 Ru. Through its 6 O, Mg shares edges with 6 Na, 3 Mg and 3 Ru, and corners with 6 Na. Through its 6 O, Ru shares edges with 6 Na and 6 Mg, and corners with 6 Na.", "Without a U, the gap in r²SCAN of a compound with moments on an open d shell can be several times too narrow."]}, "run_times": {"relaxation_and_ground_state": ["The learned potential PET-MAD, first guess at the structure, which DFT may not use (12 atoms): 13 s on 4 vCPUs (AMD EPYC).", "r²SCAN single point, 12 runs: from 5 s (12 atoms, 48 k-points, light settings) to 35 s (12 atoms, 288 k-points, spin-polarised) on 4 vCPUs, summing to 2.6 min.", "r²SCAN relaxation (12 atoms, 80 k-points, spin-polarised, 5 steps): 16 s on 4 vCPUs (Intel Xeon 6975P-C).", "r²SCAN single point with band energies, 2 runs (24 atoms, 144 k-points, spin-polarised): 45 s (bands at 84 k-points) and 1.8 min (bands at 36 k-points) on 4 vCPUs (AMD EPYC).", "Together these used 23 vCPU-minutes."]}}